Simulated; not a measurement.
{"what": "The least recoil energy that knocks H off a surface, as in sputtering and in the ion step of plasma atomic layer etching", "surface": "Si(110), with one H on each top Si atom, then modified (added H: 6 in the cell, or 4.8 per nm²)", "kick": "It's given to the H atom, along the outward normal.", "series": "Other records change the material, its ending, the modifier, its coverage, the kicked atoms or the angle.", "method": "Born–Oppenheimer molecular dynamics in plane-wave PAW DFT, with r²SCAN in VASP, a cutoff of 400 eV and no dipole correction. It has a shifted 2×2 mesh, Gaussian smearing of 0.08 eV, whose free energy it follows, and the PAW files H and Si.", "search": "The kicked atoms are given one common velocity, and the rest start still, at 0 K. Velocity Verlet moves them on VASP's forces, with no thermostat and a time step that keeps each move under about 0.1 Å. As bonds stretch, the electrons are solved again from spin-polarised starts, and a lower state is taken. A trial near the threshold then goes back to about where that state became the lower. The energy that it still gains is added to the outward motion of the kicked atoms and their ligands. A trial ends once the leading atom has turned back, or has come clear, with whatever it carries, by 2.5 Å more than the covalent radii's sum and at least 4 Å, or by 0.8 Å less once it's over the whole slab and pulled by under 0.2 eV/Å. One that does neither in 1.6 ps or 700 steps, or that nears the slab's next image, counts as not leaving. One that is clear counts as leaving if it has energy to spare. That is its kinetic energy along the normal, less the binding that remains and the numerical drift of the total energy, of which a hot molecule, or one with atoms that weren't kicked, is charged only its rise's share. The binding comes from the slab and the fragment calculated apart, each neutral and as it stands. Kicks are tried until one that takes it off and one that doesn't lie within 6%. That assumes that a stronger kick never does less, which can fail where the atom runs into others or can take them with it. Where that seemed likely, a weaker kick was tried too.", "limits": "This is one site and one direction, and counts only the first flight. What leaves is taken to be neutral, and the electrons stay in their lowest state that was found. Their total spin is free to change, which a real flight may be too quick for, and would then cost more. There are no vibrations, which would spread the threshold, and no spin–orbit coupling, which would lower it for a heavy open-shell atom. It isn't the ion energy at which sputtering begins, since an ion passes on only part of its energy, and that has to be turned outwards.", "check_against_measurements": "Three thresholds in r²SCAN were checked against electron-beam damage. A threshold's largest part is the energy to free an atom, which was checked by 24 elements' cohesive energies, without zero-point or spin–orbit terms. In r²SCAN those are a mean of 0.36 eV (6%) off, and the differences between elements 0.51 eV (25%), of which 94% have the right sign. The three thresholds meet the marks that were set beforehand, but those differences miss theirs, of 20%, so a comparison between elemental solids is rough. Its bonds to other elements weren't checked.", "slab": "H₃₀Si₆₀, over 125 Å². The slab was cut from the bulk crystal, with 5 atomic layers and an H-capped back. The lowest layer and its H are held. The modified layer is the lowest, in r²SCAN+rVV10 in our DFT code, of those that learned potentials proposed after 7,913 trial structures. A plasma leaves a layer that is less ordered, and often thicker. Its lattice is r²SCAN+rVV10's, from our DFT code. Its free atoms were relaxed in r²SCAN in VASP, to a largest force of 0.02 eV/Å.", "threshold_in_r²SCAN": {"eV": 3.94, "between_eV": [3.838, 4.049], "found": "as the middle of those two kicks, to within 2.7%", "the_H_leaves_just_above_it_as": "H", "ratio_to_the_frozen_removal_energy": 1.04}, "the_kicked_atoms": {"about": "In r²SCAN, before the kick. Bonds are judged by distance, up to 1.25 times the covalent radii's sum, but none is counted between a compound's cations, and only one for an H on a non-metal. Bader's charges scatter by about 0.1 e between like atoms, and divide a bond between the host's own atoms unreliably.", "kicked_mass_Da": 1.0, "depth_of_the_H_under_the_highest_atom_Å": 0.0, "bonds_to_the_rest_Å": {"H–Si": [1.49]}, "Bader_charges_e": {"the_kicked_H": -0.63, "mean_of_the_atoms_that_hold_it": {"Si": 1.96}}, "the_slab's_gap_on_these_k_points_eV": 2.16}, "frozen_removal_energy": {"about": "The energy to take the kicked atoms far away with every atom frozen, theirs and the slab's, as single points on the r²SCAN structure. The slab and the free atoms are each neutral, and each the lowest that a few starting spins led to. The other methods start from r²SCAN's electronic states, and only rVV10 has long-range dispersion. Nothing relaxes, so it's more than a desorption energy.", "eV": {"r²SCAN": 3.81, "r²SCAN+rVV10": 3.82, "PBEsol": 3.84, "RPBE": 3.68, "HSE06": 3.8}, "the_methods": "agree that it costs energy", "spread_eV": 0.15, "spread_%_of_r²SCAN's": 4.1, "moments_in_r²SCAN_μB": {"free H": 1, "the slab that is left": 1.0}}, "trials_in_r²SCAN": [{"kick_eV": 3.838, "outcome": "the H turned back", "after_fs": 43, "steps_calculated": 37, "highest_rise_Å": 2.31, "gained_by_changes_of_spin_state_eV": 0.01, "drift_of_the_total_energy_%_of_the_kick": 0.0}, {"kick_eV": 4.049, "outcome": "H leaves", "after_fs": 20, "steps_calculated": 34, "highest_rise_Å": 2.44, "kinetic_energy_along_the_normal_eV": 0.2, "binding_that_remains_eV": 0.08, "spare_eV": 0.11, "gained_by_changes_of_spin_state_eV": 0.01, "drift_of_the_total_energy_%_of_the_kick": 0.1}, {"kick_eV": 5.634, "outcome": "H leaves", "after_fs": 10, "steps_calculated": 31, "highest_rise_Å": 2.39, "kinetic_energy_along_the_normal_eV": 1.84, "binding_that_remains_eV": 0.09, "spare_eV": 1.75, "gained_by_changes_of_spin_state_eV": 0.02, "drift_of_the_total_energy_%_of_the_kick": 0.1}], "the_slowest_flight_that_left": {"about": "In r²SCAN, after the kick of 4.049 eV. The rise, the kinetic energy and the pull are along the normal, for the centre of mass of the kicked atoms with any ligands that hung on them, less any that have broken away. Their moment is that within the PAW spheres, which hold only part of it.", "columns": ["fs", "rise_Å", "kinetic_energy_eV", "the_cell's_potential_energy_eV", "pull_back_eV_per_Å", "moment_μB"], "rows": [[2.03, 0.53, 2.93, 1.12, 3.04, 0.0], [4.65, 1.05, 1.41, 2.59, 2.61, 0.0], [8.5, 1.56, 0.62, 3.33, 0.92, 0.32], [13.92, 2.05, 0.31, 3.62, 0.4, 0.35]], "hardest_pull_eV_per_Å": 3.06, "at_a_rise_of_Å": 0.62, "as_H_comes_clear": {"angle_from_the_normal_deg": 29, "kinetic_energy_of_its_sideways_motion_eV": 0.06, "kinetic_energy_of_the_slab_eV": 0.07, "largest_move_of_an_atom_of_the_slab_Å": 0.22}}, "least_energy_of_a_particle_that_could_give_the_kick": {"about": "By the kinematics of one elastic head-on collision, from the r²SCAN threshold. They hold only for one direct hit from behind the atom, as by an electron that has crossed a thin foil, and aren't thresholds for a plasma's ions.", "an_ion_eV": {"He": 6.13, "Ne": 21.8, "Ar": 41.1, "Kr": 83.9, "Xe": 130.0}, "an_electron_keV": 1.81}, "tests_of_the_method": {"The frozen removal energy in r²SCAN on a Γ-centred 3×3 mesh": {"eV": 3.81, "difference_eV": 0.0, "difference_%": 0.0}, "The whole search in PBEsol, on the slab relaxed in it at the same lattice": {"eV": 3.94, "difference_eV": -0.01, "difference_%": -0.2, "between_eV": [3.831, 4.042], "note": "The kicks that were tried don't resolve this difference."}, "The whole search in RPBE, on the slab relaxed in it at the same lattice": {"eV": 3.83, "difference_eV": -0.11, "difference_%": -2.8, "between_eV": [3.831, 4.042]}}, "structure": {"about": "In Å, with atoms counted from 0.", "cell": [[11.531, 0.0, 0.0], [0.0, 10.872, 0.0], [0.0, 0.0, 25.9]], "symbols": ["Si", "Si", "Si", "Si", "Si", "Si", "Si", "Si", "Si", "Si", "Si", "Si", "H", "H", "H", "H", "H", "H", "H", "H", "H", "H", "H", "H", "Si", "Si", "Si", "Si", "Si", "Si", "Si", "Si", "Si", "Si", "Si", "Si", "Si", "Si", "Si", "Si", "Si", "Si", "Si", "Si", "Si", "Si", "Si", "Si", "Si", "Si", "Si", "Si", "Si", "Si", "Si", "Si", "Si", "Si", "Si", "Si", "Si", "Si", "Si", "Si", "Si", "Si", "Si", "Si", "Si", "Si", "H", "H", "H", "H", "H", "H", "H", "H", "H", "H", "H", "H", "H", "H", "H", "Si", "Si", "H", "H", "H"], "positions": [[9.609, 4.077, 3.214], [9.609, 9.513, 3.214], [1.922, 4.077, 3.214], [1.922, 9.513, 3.214], [5.766, 4.077, 3.214], [5.766, 9.513, 3.214], [7.687, 0.0, 3.214], [7.687, 5.436, 3.214], [0.0, 0.0, 3.214], [0.0, 5.436, 3.214], [3.844, 0.0, 3.214], [3.844, 5.436, 3.214], [9.609, 3.203, 2.0], [9.609, 8.639, 2.0], [1.922, 3.203, 2.0], [1.922, 8.639, 2.0], [5.766, 3.203, 2.0], [5.766, 8.639, 2.0], [7.687, 0.874, 2.0], [7.687, 6.31, 2.0], [0.0, 0.874, 2.0], [0.0, 6.31, 2.0], [3.844, 0.874, 2.0], [3.844, 6.31, 2.0], [0.001, 6.795, 5.13], [-0.001, 1.356, 5.13], [3.841, 6.797, 5.126], [3.842, 1.364, 5.12], [7.691, 6.793, 5.13], [7.688, 1.357, 5.135], [9.61, 2.718, 5.13], [9.61, 8.154, 5.131], [1.917, 2.719, 5.129], [1.921, 8.156, 5.137], [5.767, 2.718, 5.125], [5.768, 8.149, 5.122], [1.924, 9.515, 7.064], [1.916, 4.079, 7.047], [5.766, 9.508, 7.037], [5.764, 4.085, 7.038], [9.609, 9.509, 7.053], [9.615, 4.079, 7.048], [-0.002, 5.448, 7.058], [0.001, -0.002, 7.052], [3.837, 5.434, 7.04], [3.846, -0.006, 7.024], [7.693, 5.435, 7.051], [7.687, -0.007, 7.056], [3.852, 1.374, 8.913], [3.834, 6.777, 8.966], [7.684, 1.368, 8.965], [7.692, 6.786, 8.978], [0.011, 1.358, 8.97], [0.005, 6.813, 8.983], [1.94, 8.168, 8.998], [1.926, 2.72, 8.967], [5.757, 8.116, 8.927], [5.767, 2.724, 8.949], [9.598, 8.166, 8.985], [9.613, 2.713, 8.961], [5.766, 4.074, 10.862], [9.604, 4.078, 10.87], [9.574, 9.559, 10.882], [1.918, 4.08, 10.884], [1.699, 9.277, 11.071], [3.844, 5.418, 10.88], [7.801, 11.085, 11.004], [7.682, 5.424, 10.897], [-0.014, 10.871, 10.883], [-0.01, 5.416, 10.877], [9.627, 8.699, 12.101], [1.044, 8.207, 11.884], [3.856, 6.304, 12.086], [6.496, 10.509, 11.411], [1.92, 3.2, 12.09], [6.948, 7.993, 12.656], [9.629, 3.232, 12.098], [5.733, 8.971, 10.145], [8.843, 6.792, 13.561], [5.77, 3.198, 12.073], [3.874, 0.491, 10.116], [-0.029, 11.748, 12.093], [8.18, 12.086, 12.04], [11.49, 6.237, 12.121], [6.615, 5.908, 13.817], [3.437, 9.922, 12.513], [7.523, 6.646, 12.9], [4.692, 9.175, 12.259], [3.718, 11.376, 12.478], [2.953, 9.572, 13.873]], "held_atoms": [0, 1, 2, 3, 4, 5, 6, 7, 8, 9, 10, 11, 12, 13, 14, 15, 16, 17, 18, 19, 20, 21, 22, 23], "kicked_atoms": [89], "direction_of_the_kick": [0, 0, 1], "moves_of_over_0.2_Å_by_the_end_of_the_trial_at_4.049_eV": {"H 87": [-0.01, -0.04, 0.22], "H 89": [0.48, 0.34, 2.44]}}, "run_times": ["r²SCAN relaxation in VASP (90 atoms): 294 s on 32 vCPUs (Intel Xeon).", "single point in VASP (r²SCAN), 6 runs (89 to 90 atoms): 71 to 537 s each on 32 vCPUs (AMD EPYC, Intel Xeon).", "single points of a free atom or molecule in VASP, in several spin states (r²SCAN) (1 atoms): 19 s on 16 vCPUs (Intel Xeon).", "a leg of a r²SCAN trajectory in VASP, 3 runs (90 atoms): 2,008 to 3,591 s each on 32 vCPUs (AMD EPYC).", "PBEsol relaxation in VASP (90 atoms): 126 s on 32 vCPUs (AMD EPYC).", "a leg of a PBEsol trajectory in VASP, 2 runs (90 atoms): 1,419 to 1,430 s each on 32 vCPUs (AMD EPYC).", "single point in VASP (PBEsol) (89 atoms): 126 s on 32 vCPUs (AMD EPYC).", "single points of a free atom or molecule in VASP, in several spin states (PBEsol) (1 atoms): 11 s on 16 vCPUs (Intel Xeon).", "RPBE relaxation in VASP (90 atoms): 1,049 s on 32 vCPUs (AMD EPYC).", "a leg of a RPBE trajectory in VASP, 2 runs (90 atoms): 1,456 to 1,727 s each on 32 vCPUs (AMD EPYC).", "single point in VASP (RPBE), 2 runs (89 atoms): 158 to 178 s each on 32 vCPUs (AMD EPYC).", "single points of a free atom or molecule in VASP, in several spin states (RPBE) (1 atoms): 9 s on 16 vCPUs (Intel Xeon).", "single points in VASP (r²SCAN, r²SCAN+rVV10, PBEsol, RPBE), 2 runs (89 to 90 atoms): 113 to 214 s each on 32 vCPUs (AMD EPYC).", "single points of a free atom or molecule in VASP, in several spin states (r²SCAN, r²SCAN+rVV10, PBEsol, RPBE) (1 atoms): 44 s on 16 vCPUs (Intel Xeon).", "r²SCAN single point in VASP, with Bader's charges by critic2 (90 atoms): 144 s on 32 vCPUs (Intel Xeon).", "single points in VASP (r²SCAN, HSE06), 2 runs (89 to 90 atoms): 810 to 1,355 s each on 32 vCPUs (Intel Xeon).", "single points of a free atom or molecule in VASP, in several spin states (r²SCAN, HSE06) (1 atoms): 64 s on 16 vCPUs (AMD EPYC)."]}